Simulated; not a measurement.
{"formula": "C12H12N6O4", "space_group": "P-1", "property": "refractive index and optical absorption", "method": {"name": "r²SCAN+rVV10 by independent particles, moved to HSE06's gap, without excitons, local fields, phonons or spin–orbit coupling", "program": "dft", "known_error": "In our tests on three crystals of molecules or rare-gas atoms the refractive index was 6 to 9% too high, partly because their relaxed cells are denser than the measured ones."}, "notes": ["Local fields, which are strong in a molecule or a molecular ion, would lower the index most along its bonds, and can halve the birefringence, though they hardly changed a carbonate's.", "The onsets rest on HSE06's gap, which is too narrow in such crystals, and leave out excitons, which lower a real edge and so take back much of that error, or reverse it. In our two tests, that gap lay 0.3 and 0.4 eV above the measured edge of absorption.", "Coordinates of k are in the reciprocal axes of the conventional cell.", "The remaining notes are on the crystal's structure and ground state.", "In a crystal of molecules, the gap in r²SCAN+rVV10 was typically 35 to 45% narrower than by G₀W₀ in our tests."], "caution": "The crystal's structure or ground state is in some doubt; see the notes after the results.", "values": {"refractive_index_at_long_wavelengths": 1.76, "electronic_permittivity": 3.11, "refractive_index_at_589_nm": 1.81, "refractive_index_at_589_nm_by_polarisation": {"at 47° from a": 1.5, "at 38° from c": 1.77, "at 49° from a": 2.11}, "birefringence_at_long_wavelengths": 0.55, "birefringence_at_589_nm": 0.613, "abbe_number": 22, "onset_of_direct_absorption_at_1_per_μm_eV": 4.06, "onset_above_band_gap_eV": 0.06, "onset_of_direct_absorption_at_10_per_μm_eV": 4.4, "direct_absorption_at_589_nm_per_μm": 0, "efficiency_of_an_ideal_solar_cell_0.5_μm_thick_by_direct_absorption_percent": 0.0}, "structure": {"cell": {"a": 4.965, "b": 5.474, "c": 12.131, "alpha": 86.59, "beta": 85.3, "gamma": 84.06}, "sites": [["C", "2i", 0.0387, 0.1645, 0.0795], ["C", "2i", 0.1577, 0.7747, 0.9948], ["C", "2i", 0.1966, 0.9382, 0.0748], ["C", "2i", 0.3301, 0.8047, 0.6383], ["C", "2i", 0.3644, 0.0303, 0.6984], ["C", "2i", 0.4054, 0.8611, 0.154], ["H", "2i", 0.0703, 0.2927, 0.1408], ["H", "2i", 0.1663, 0.8508, 0.5836], ["H", "2i", 0.1752, 0.0937, 0.7445], ["H", "2i", 0.2825, 0.6009, 0.9906], ["H", "2i", 0.2812, 0.6522, 0.6962], ["H", "2i", 0.4246, 0.1778, 0.6403], ["O", "2i", 0.428, 0.0336, 0.2259], ["O", "2i", 0.4587, 0.3366, 0.845], ["N", "2i", 0.121, 0.6083, 0.3837], ["N", "2i", 0.2749, 0.4452, 0.402], ["N", "2i", 0.4225, 0.2677, 0.4338]], "relaxed_in": "r²SCAN+rVV10", "starting_structure": "a measured one from the Crystallography Open Database"}, "ground_state": {"method": "r²SCAN+rVV10", "program": "dft", "energy_above_hull_meV_per_atom": 345, "magnetic_order": "none"}, "notes_on_the_results": {"notes": ["Every transition is moved up by 0.81 eV, which makes the least direct gap 4.01 eV, as in HSE06. That is also its band gap.", "The transition across r²SCAN+rVV10's least direct gap, at the zone-boundary point k = (0.5, 0.5, 0.5), is weak: its Kane energy 2|p|²/m is 0.07 eV, as a mean over polarisations. The first transition at that point whose mean Kane energy is 1 eV or more lies 0.41 eV higher.", "Some polarisation reaches 1 per μm at 4.03 eV, and at 4.92 eV all of them do, a spread of 0.89 eV. The first polarisation lies at 37° from b and the last at 47° from a, 53° apart.", "Up to 11 eV, the mean ε₂, smoothed by 0.1 eV, has peaks of 2.3 at 4.6 eV, 7.1 at 6.8 eV, 0.95 at 8.0 eV and 1.3 at 9.5 eV.", "The remaining notes are on the crystal's structure and ground state.", "Its volume ends 9% smaller and its cell's a ends 6% shorter than in the measured structure from which it began. The calculation leaves out thermal and zero-point expansion."]}, "run_times": {"this_property": ["HSE06 single point with band energies (34 atoms, 16 k-points, bands at 5 k-points): 21 s on 16 vCPUs (AMD EPYC).", "r²SCAN+rVV10 single point with independent-particle optics (34 atoms, 60 k-points, 30-point k-mesh for the optics, 138 bands, k·p interpolation between the k-points): 27 s on 16 vCPUs (AMD EPYC).", "r²SCAN+rVV10 single point with independent-particle optics (34 atoms, 60 k-points, 1 k-point for the optics, 48 empty bands): 17 s on 16 vCPUs (AMD EPYC).", "Together these used 17 vCPU-minutes."]}}